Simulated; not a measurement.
{"formula": "Sr2CuO2Br", "space_group": "R-3m", "property": "point defect", "of": {"defect": "Sr on Cu's site"}, "method": {"name": "DD-RSH-CAM supercell at one k-point, with the atoms held where r²SCAN left them after a search in PBEsol, and corrected for its size", "program": "VASP 6.6.1, with our DFT code for the band gap and the permittivities, and pydefect 0.10.1 for the correction"}, "notes": ["Charges from +1 to −1 were calculated, in a supercell of 48 atoms whose images lie 10.7 Å apart. There, at one mean-value k-point, away from Γ, VASP relaxed nine defect structures with PBEsol, and then, with r²SCAN, the best at each charge that the defect held. A relaxation stops, often at its first step in the second functional, once it is predicted to gain under 4 meV more in the first or 8 meV in the second, and that gain is counted. One that runs out of steps may have up to 50 meV left. The size correction (after Kumagai and Oba) uses a static permittivity of 7.4.", "Only the nearest neighbours are listed, so longer bonds may be left out.", "The remaining notes are on the crystal's structure and ground state.", "r²SCAN puts Cu's and Ag's filled d levels too high, so such a compound's gap is typically 0.8 to 1.5 eV too narrow, and can close."], "values": {"host_band_gap_eV": 5.52, "stable_charges": [1, 0, -1], "transition_levels": [{"charges": "+1/0", "above_valence_band_eV": 4.34, "below_conduction_band_eV": 1.18}, {"charges": "0/-1", "above_valence_band_eV": 4.75, "below_conduction_band_eV": 0.77}]}, "structure": {"cell": {"a": 4.043, "c": 28.322}, "sites": [["Sr", "6c", 0, 0, 0.2475], ["Cu", "3a", 0, 0, 0], ["O", "6c", 0, 0, 0.0633], ["Br", "3b", 0, 0, 0.5]], "relaxed_in": "r²SCAN", "starting_structure": "a measured one from the Crystallography Open Database"}, "ground_state": {"method": "r²SCAN", "program": "our DFT code", "energy_above_hull_meV_per_atom": 0, "magnetic_order": "none"}, "notes_on_the_results": {"notes": ["VASP then ran DD-RSH-CAM on three of the defect's structures and on the perfect cell, with the atoms held. Those are the states that were stable in r²SCAN or might become so, and the hybrid hasn't tested any other charge. The valence-band top is the perfect cell's highest level, moved by r²SCAN's step from its k-point to the true top, and the gap of 5.5 eV is DD-RSH-CAM's by our DFT code. DD-RSH-CAM's share of exact exchange falls from 100% at short range to 28% at long range, which is the inverse of the crystal's electronic permittivity, and is half way between at 0.4 Å. In our tests DD-RSH-CAM gives Cu₂O its measured gap, but makes those of CuCl, CuBr and CuI 0.5 to 0.8 eV too wide.", "As the Fermi level rises through the gap, the defect's charge goes from +1 to 0, then −1. (+1/0) lies 4.34 eV above the valence-band top and 1.18 eV below the conduction-band bottom. (0/−1) lies 4.75 eV above the valence-band top and 0.77 eV below the conduction-band bottom.", "Counting from the valence-band top, the study from r²SCAN's energies, in HSE06's gap of 4.2 eV, has (+1/0) at 3.41 eV; (0/−1) at 3.85 eV. That puts (+1/0) 0.78 eV and (0/−1) 0.33 eV below HSE06's conduction-band bottom.", "At a charge of +1, it has 2 O at 2.27 Å, where Cu had 2 O at 1.79 Å, and lies 1.3 Å off the site. At a charge of 0, with one unpaired electron and 69% of the atoms' spin on four Cu and one Sr, it has 2 O at 2.28 Å, where Cu had 2 O at 1.79 Å, and lies 1.0 Å off the site. At a charge of −1, it has 2 O at 2.28 Å, where Cu had 2 O at 1.79 Å."], "on_the_method": {"known_error": "This sort of defect wasn't checked systematically, but donors' levels deeper than 0.1 eV were 0.4 eV from measured ones on average, and anion vacancies' 0.2 eV."}}, "run_times": {"this_property": ["Our DFT code, r²SCAN DFPT permittivity and Born charges with their ground state (6 atoms, 121 k-points, further k-points of its own for the field's response): 17 s on 4 vCPUs (AMD EPYC).", "Our DFT code, RPA@r²SCAN dielectric matrix at one q-point with its ground state (6 atoms, 4 k-points, 1,200 empty bands, 150 eV screening cutoff): 11 s on 16 vCPUs (Intel Xeon).", "Our DFT code, DD-RSH-CAM single point (6 atoms, 100 k-points): 28 s on 16 vCPUs (Intel Xeon).", "Our DFT code, DD-RSH-CAM's screened stand-in single point with band energies (6 atoms, 100 k-points, bands at 1 k-point): 69 s on 16 vCPUs (Intel Xeon).", "Our DFT code, r²SCAN single point (6 atoms, 100 k-points): 4 s on 4 vCPUs (AMD EPYC).", "Our DFT code, HSE06 single point with band energies (6 atoms, 100 k-points, bands at 1 k-point): 21 s on 16 vCPUs (AMD EPYC).", "Our DFT code, r²SCAN single point with band energies (6 atoms, 144 k-points, bands at 4 k-points): 4 s on 4 vCPUs (AMD EPYC).", "Our DFT code, r²SCAN DFPT Γ-point phonons, permittivity and Born charges with their ground state (6 atoms, 121 k-points, further k-points of its own for the field's response): 15 s on 16 vCPUs (AMD EPYC).", "pydefect, finite-size charge corrections, 10 runs: 2 to 3 s each on 4 vCPUs, summing to 24 s.", "Its runs, timed or not, include those on the perfect crystal, and the semilocal search for the defect's structures."]}}